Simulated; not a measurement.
{"formula": "La2CoGe3", "space_group": "P6/mmm", "property": "relaxed structure and formation energy", "method": {"name": "r²SCAN", "program": "dft", "known_error": "On magnetic metals in our tests, it missed measured formation enthalpies by 0.08 eV per atom and volumes by 2% on average. Its competing phases and elements may have used any of our builds. Put on one zero, their energies agreed within 0.13 meV per atom in nine of ten, but about one magnetic run in fifty ended in another state."}, "notes": ["A learned potential took the relaxation's first steps, and DFT finished it. No distortion of lower symmetry was looked for, except any that an order of spins or orbitals brings, so the crystal may be unstable against one.", "The hull is built from a list of measured and predicted phases of these elements, in the same method. Most of those were relaxed by a learned potential and then loosely by DFT, which in a few left the potential's cell as it was.", "In our tests the cohesive energies of 22 transition metals missed by 0.4 eV per atom on average, and a compound carries its elements' errors in proportion.", "The states at the Fermi level are averaged over about 0.1 eV.", "A label such as La1 counts that element's sites, in the structure's order.", "The formation energy is relative to double hcp La, ferromagnetic fcc Co (lower in r²SCAN than its usual form) and diamond Ge.", "r²SCAN puts the magnetic metals Cr, Fe and Co too low in energy beside many of their compounds, so one that has been made can seem unstable, most of all where that element is among its competing phases. In our tests, the formation energies of CoSb, Co₂P, Zr₂Co, HfCo₂, FeGe, FeSi and Cr₃Si lay about 0.1 to 0.2 eV per atom above measured ones, but those of Pt's alloys with Cr or Fe (CrPt₃, FePt, FePt₃ and Fe₃Pt) lay about as far below.", "r²SCAN can give a metal moments that are too large, or that the real one lacks, and can choose the wrong order."], "caution": "Some of these results are doubtful; see the notes after them.", "values": {"formation_energy_eV_per_atom": -0.743, "energy_above_hull_meV_per_atom": 8, "cohesive_energy_eV_per_atom": 4.78, "band_gap_eV": 0.0, "states_at_fermi_level_per_eV_per_atom": 0.47, "unenhanced_sommerfeld_coefficient_mJ_per_K2_per_mol_of_atoms": 1.1, "density_g_per_cm3": 6.86, "volume_Å3_per_atom": 22.36, "magnetic_order": "antiferromagnetic", "kind_of_order_is_decided_in_this_method": true, "net_moment_μB_per_formula_unit": 0.0, "dimensions_of_bonding": 3, "is_polar": false, "nearest_neighbours_Å": {"Co–Ge": 2.33, "La–Ge": 3.24}, "neighbours": {"La1": "12 Ge at 3.34 Å", "La2": "8 Ge at 3.24 Å and 4 Co at 3.27 Å", "Co": "3 Ge at 2.33 Å and 6 La at 3.27 Å", "Ge": "1 Co at 2.33 Å, 2 Ge at 2.52 Å and 6 La (4 at 3.24 and 2 at 3.34 Å)"}, "lowest_mixture_of_other_formulas": [{"formula": "LaCoGe2", "space_group": "Cmcm", "share_of_atoms": 0.667, "formation_energy_eV_per_atom": -0.655, "structure_is_from": "the Materials Project"}, {"formula": "LaGe", "space_group": "Cmcm", "share_of_atoms": 0.333, "formation_energy_eV_per_atom": -0.942, "structure_is_from": "the Materials Project"}], "energy_above_that_mixture_meV_per_atom": 8}, "structure": {"cell": {"a": 8.403, "c": 4.388}, "sites": [["La", "1a", 0, 0, 0], ["La", "3f", 0.5, 0, 0], ["Co", "2d", "1/3", "2/3", 0.5], ["Ge", "6m", 0.1733, 0.3466, 0.5]], "relaxed_in": "r²SCAN", "before_relaxation": {"source": "a calculated one, made by putting other elements into a structure from the Materials Project or the Crystallography Open Database and relaxing it with the learned potential PET-OMat", "space_group": "P6/mmm", "cell": {"a": 8.452, "c": 4.324}, "sites": [["La", "1a", 0, 0, 0], ["La", "3f", 0.5, 0, 0], ["Co", "2d", "1/3", "2/3", 0.5], ["Ge", "6m", 0.1731, 0.3462, 0.5]]}}, "notes_on_the_results": {"notes": ["Another structure of this formula, one from Alexandria in space group Fmmm, lies 1 meV per atom above the crystal, which counts as a tie, and has nearly the same volume.", "In its magnetic order, a distortion shifts atoms by up to 0.05 Å, which is averaged out in the structure that is given."]}, "run_times": {"relaxation_and_ground_state": ["The learned potential PET-OMat, first guess at the structure, which DFT may not use (12 atoms): 7 s on 4 vCPUs (Intel Xeon).", "r²SCAN single point, 16 runs: from 15 s (12 atoms, 200 k-points, light settings) to 4.0 min (24 atoms, 180 k-points, spin-polarised, light settings) on 4 vCPUs, summing to 22 min.", "r²SCAN single point, 3 runs (24 atoms, spin-polarised): from 27 s (180 k-points, light settings) to 2.9 min (216 k-points) on 16 vCPUs, summing to 4.0 min.", "r²SCAN single point (24 atoms, 216 k-points, spin-polarised): 7 s on one H100 GPU.", "r²SCAN relaxation (12 atoms, 225 k-points, spin-polarised, 5 steps): 69 s on 4 vCPUs (Intel Xeon 6975P-C).", "r²SCAN relaxation, 3 runs (24 atoms, spin-polarised): from 86 s (72 k-points, 5 steps) to 2.1 min (216 k-points, 6 steps) on 16 vCPUs, summing to 5.5 min.", "r²SCAN relaxation (24 atoms, 72 k-points, spin-polarised, 5 steps): 6 s on one H100 GPU.", "r²SCAN single point with band energies (24 atoms, 216 k-points, bands at 95 k-points, spin-polarised): 1.9 min on 16 vCPUs (AMD EPYC).", "Together these used 4.6 vCPU-hours and 12 s of an H100."]}}